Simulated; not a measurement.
{"material": "amorphous Al₅₄La₄₆ oxide", "nominal_atomic_percent": {"Al": 21.6, "La": 18.4, "O": 60.0}, "how_its_cells_were_made": "The learned potential PET-MAD-S 1.6 cooled 6 melts of about 100 atoms (starting temperature 3500 to 4000 K) at 76 to 88 K/ps, with its pressure corrected to DFT's, to 45% of their starting temperature, and then to 300 K in a few ps. VASP, in r²SCAN+rVV10 without spin, then relaxed each glass's atoms and volume at 0 K. Springs kept the hot anions from pairing. So fast a quench leaves more disorder than a real glass has, and the composition may really crystallise or unmix.", "cell": "Number 5 of 6. One cell's values scatter about the glass's.", "atoms_in_the_cell": {"Al": 22, "La": 18, "O": 60}, "structure": {"method": "A learned potential's quench, last relaxed in r²SCAN+rVV10 by our DFT code.", "cubic_cell_side_angstrom": 11.192, "positions_angstrom": {"Al": [[9.85, 10.07, 9.21], [4.13, 1.05, 8.66], [7.55, 3.85, 10.86], [9.75, 8.7, 1.04], [2.02, 9.06, 5.07], [3.99, 8.82, 10.11], [0.73, 5.1, 9.54], [10.98, 4.44, 7.24], [6.21, 2.05, 4.94], [0.22, 1.94, 1.85], [4.73, 10.54, 6.47], [5.75, 6.09, 9.63], [5.73, 8.42, 8.05], [6.65, 11.02, 9.53], [3.67, 3.98, 9.35], [6.78, 6.05, 6.41], [7.82, 3.46, 7.76], [7.7, 9.39, 3.41], [2.98, 2.74, 0.96], [0.98, 7.97, 2.86], [4.6, 0.08, 0.34], [7.72, 6.28, 4.07]], "La": [[1.67, 9.61, 8.09], [7.7, 0.9, 1.78], [1.75, 4.45, 4.25], [4.71, 7.61, 4.22], [10.36, 7.44, 6.18], [10.05, 2.16, 9.89], [9.28, 3.24, 4.84], [3.19, 6.26, 7.22], [3.45, 0.65, 3.81], [2.75, 6.05, 0.69], [10.69, 10.82, 4.12], [1.5, 1.81, 6.87], [7.93, 0.13, 6.51], [5.56, 4.31, 2.47], [1.5, 10.65, 0.36], [6.2, 8.17, 0.96], [8.96, 6.62, 9.78], [10.22, 5.17, 1.66]], "O": [[10.1, 1.13, 5.72], [6.29, 0.36, 11.18], [2.45, 5.28, 9.39], [6.26, 5.48, 4.72], [1.06, 0.52, 2.53], [5.46, 0.55, 5.43], [4.8, 6.6, 2.05], [5.77, 9.47, 9.68], [3.03, 4.02, 2.19], [7.15, 2.64, 6.33], [3.53, 0.27, 10.12], [7.05, 3.07, 1.13], [1.06, 6.26, 2.57], [8.38, 11.07, 9.01], [7.18, 7.71, 3.24], [4.58, 7.14, 10.54], [10.98, 3.18, 3.01], [0.45, 5.81, 11.07], [0.09, 11.13, 9.5], [0.15, 8.49, 4.32], [8.18, 6.87, 5.65], [1.66, 7.97, 6.46], [10.91, 5.93, 8.28], [6.85, 7.33, 8.97], [6.29, 10.12, 2.65], [5.44, 7.12, 6.73], [4.89, 4.99, 8.61], [9.57, 3.31, 7.36], [2.18, 8.84, 10.24], [8.98, 7.12, 0.97], [3.78, 1.2, 1.45], [1.32, 2.34, 0.52], [7.68, 2.85, 9.4], [3.31, 6.0, 4.96], [4.2, 9.57, 0.63], [9.28, 4.33, 10.84], [8.91, 9.78, 2.14], [3.34, 2.57, 8.42], [5.81, 0.81, 8.37], [6.2, 9.7, 6.96], [10.3, 9.12, 7.82], [1.35, 10.64, 5.54], [2.51, 8.64, 3.37], [3.94, 3.71, 11.04], [10.62, 5.12, 5.57], [9.96, 1.38, 1.0], [7.53, 5.15, 7.68], [8.5, 4.99, 3.25], [3.91, 8.52, 8.3], [9.55, 9.0, 10.53], [4.99, 2.65, 3.88], [1.5, 4.14, 6.67], [0.38, 3.49, 8.91], [7.66, 1.66, 3.97], [6.81, 5.44, 10.84], [3.79, 9.55, 5.35], [0.26, 8.85, 1.51], [8.54, 9.88, 4.85], [3.37, 0.11, 7.36], [2.23, 2.17, 4.84]]}}, "density": {"method": "The volume that VASP's r²SCAN+rVV10 gave after the learned potential's quench.", "known_error": "It was 4% from the measured density (root mean square) in 45 oxide glasses and dense films.", "g_per_cm3": 4.8}, "thermal_conductivity": {"method": "Calculated by the harmonic theory of Allen and Feldman, in r²SCAN+rVV10 without spin, by our plane-wave PAW DFT code. That relaxed the cell's atoms again at its volume, to 0.003 eV/Å, and found its force constants by perturbation theory, at 500 eV and Γ. They were interpolated to 4×4×4 wavevectors, with the long-ranged forces of the Born charges. A mode's diffusivity sums its couplings to the others by the heat flux, and we gave that sum's delta function a Gaussian's standard deviation of 1.1 meV, which is four spacings of the lower half of the modes. The modes have Bose–Einstein statistics, and the structure is frozen at every temperature. Anharmonicity, the long free paths of sound waves, any electrons' heat and a film's interfaces are left out.", "known_error": "It usually reads low, and it failed its check on films. For about 55 bulk oxide glasses at room temperature, it gave a median 0.8 of the measured value, and 0.65 to 1.1 for eight in ten. About a quarter of those were measured as diffusivities, which we multiplied by our own heat capacities. For 19 oxide and nitride films the median was 0.8 too, but that range was 0.5 to 1.6, and it predicted the changes between one laboratory's films no better than assuming none. In–Zn and In–Ga–Zn oxides read 0.45 to 0.75, and no oxide of Hf or Zr could be checked. Other temperatures are nearly unchecked, and the cold values can be much lower still, as Si₃N₄'s was at 100 K.", "at_300_k_w_per_m_k": 0.808, "along_x_y_and_z_at_300_k_w_per_m_k": [0.797, 0.806, 0.822], "by_temperature_w_per_m_k": {"100 K": 0.411, "150 K": 0.566, "200 K": 0.676, "250 K": 0.753, "300 K": 0.808, "400 K": 0.878, "500 K": 0.917, "600 K": 0.94}}, "dielectric_response": {"method": "Perturbation theory in r²SCAN+rVV10 by our DFT code, on a shifted 2×2×2 mesh, with the ions' part from the harmonic modes at Γ. One soft mode can dominate that part in a cell.", "known_error": "These weren't themselves checked against measurements. In 356 oxide cells both constants were a median 2% above those of a method in VASP, whose static constant erred by about 25% against measured oxides. That one was 1.6 to 1.8 times too high for five of nine films with much La or Zr, and only 0.4 to 0.6 of the four highest measured constants, those of Nb₂O₅, SrTa₂O₆, LaLuO₃ and a bismuth borate.", "electronic_dielectric_constant": 3.49, "static_dielectric_constant": 17.4, "mean_born_charges_e": {"Al": 2.62, "La": 4.0, "O": -2.16}}, "run_times": ["r²SCAN+rVV10 relaxation, perturbation theory with a field and Allen–Feldman sums in our DFT code (100 atoms): 515 s on 16 vCPUs (AMD EPYC)."]}